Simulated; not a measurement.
{"material": "amorphous Zr₆₅Ti₃₅ oxide", "nominal_atomic_percent": {"O": 66.67, "Ti": 11.67, "Zr": 21.67}, "how_its_cells_were_made": "The learned potential PET-MAD-S 1.6 cooled 6 melts of about 102 atoms (starting temperature 3500 to 4100 K) at 78 to 90 K/ps, with its pressure corrected to DFT's, to 45% of their starting temperature, and then to 300 K in a few ps. VASP, in r²SCAN+rVV10 without spin, then relaxed each glass's atoms and volume at 0 K. Springs kept the hot anions from pairing. So fast a quench leaves more disorder than a real glass has, and the composition may really crystallise or unmix.", "cell": "Number 2 of 6. One cell's values scatter about the glass's.", "atoms_in_the_cell": {"O": 68, "Ti": 12, "Zr": 22}, "structure": {"method": "A learned potential's quench, last relaxed in r²SCAN+rVV10 by our DFT code.", "cubic_cell_side_angstrom": 10.794, "positions_angstrom": {"O": [[9.19, 4.06, 8.12], [3.05, 5.27, 2.29], [3.59, 8.83, 5.83], [0.9, 4.22, 0.48], [4.02, 7.6, 8.9], [5.01, 0.24, 4.93], [6.09, 9.46, 1.32], [4.68, 4.57, 0.39], [1.09, 1.06, 7.03], [1.76, 10.27, 4.86], [8.8, 9.88, 1.86], [5.35, 5.2, 7.59], [5.25, 6.46, 5.38], [6.32, 4.49, 4.23], [9.53, 2.79, 0.46], [4.32, 0.81, 7.86], [10.2, 10.51, 10.64], [7.29, 2.35, 8.81], [7.05, 0.25, 7.25], [2.72, 6.76, 6.98], [8.54, 5.11, 0.6], [8.67, 7.96, 0.17], [2.93, 2.84, 1.82], [1.45, 8.79, 8.11], [0.56, 6.1, 8.31], [9.72, 1.96, 5.77], [6.2, 6.15, 2.4], [4.26, 0.63, 2.4], [9.63, 2.93, 2.93], [4.06, 10.56, 10.42], [1.76, 7.7, 10.7], [9.95, 8.34, 3.84], [9.13, 5.74, 3.45], [2.78, 2.58, 10.19], [0.82, 1.37, 1.28], [2.75, 4.83, 5.15], [4.22, 3.29, 3.92], [6.71, 9.82, 9.63], [9.98, 1.53, 8.77], [1.58, 0.63, 9.6], [9.1, 9.47, 8.69], [3.35, 3.45, 7.15], [1.02, 3.31, 8.41], [0.28, 6.77, 5.75], [10.54, 9.74, 6.39], [10.08, 0.25, 3.74], [0.65, 4.67, 3.56], [7.32, 0.84, 3.34], [4.24, 7.57, 0.94], [4.26, 8.31, 3.33], [2.37, 9.74, 2.0], [2.86, 5.34, 9.45], [0.09, 4.23, 6.18], [7.98, 10.08, 5.3], [6.65, 3.02, 1.82], [1.31, 2.32, 4.32], [7.16, 8.2, 3.54], [8.47, 6.74, 8.5], [0.45, 6.58, 1.94], [6.83, 4.71, 9.61], [6.0, 8.37, 7.33], [5.71, 1.81, 10.71], [6.25, 7.1, 10.26], [8.39, 7.43, 5.96], [6.14, 2.82, 6.31], [8.05, 4.97, 6.06], [7.95, 0.89, 0.51], [1.75, 7.67, 3.91]], "Ti": [[5.7, 7.93, 2.33], [2.46, 3.9, 3.5], [10.26, 2.73, 7.44], [4.54, 7.53, 6.69], [0.22, 0.37, 5.35], [1.98, 7.16, 9.05], [10.59, 3.22, 4.49], [8.61, 9.47, 3.63], [8.54, 9.76, 10.63], [0.06, 6.79, 3.74], [2.82, 4.13, 0.45], [7.98, 6.49, 10.23]], "Zr": [[7.14, 4.02, 7.65], [1.85, 4.88, 7.09], [3.57, 10.08, 3.95], [2.69, 1.79, 8.12], [0.48, 2.38, 10.26], [2.79, 0.73, 0.94], [9.68, 0.99, 1.83], [9.59, 6.01, 7.0], [4.92, 5.71, 9.52], [7.84, 9.06, 7.11], [6.72, 0.98, 5.35], [4.75, 4.36, 5.63], [7.51, 3.07, 10.75], [5.3, 4.32, 2.43], [2.38, 7.66, 1.9], [5.96, 0.79, 8.92], [1.55, 8.38, 6.0], [0.14, 10.37, 8.57], [10.1, 4.66, 1.75], [6.18, 0.77, 1.7], [7.4, 6.22, 4.42], [4.99, 8.83, 10.29]]}}, "density": {"method": "The volume that VASP's r²SCAN+rVV10 gave after the learned potential's quench.", "known_error": "It was 4% from the measured density (root mean square) in 45 oxide glasses and dense films.", "g_per_cm3": 4.85}, "thermal_conductivity": {"method": "Calculated by the harmonic theory of Allen and Feldman, in r²SCAN+rVV10 without spin, by our plane-wave PAW DFT code. That relaxed the cell's atoms again at its volume, to 0.003 eV/Å, and found its force constants by perturbation theory, at 500 eV and Γ. They were interpolated to 4×4×4 wavevectors, with the long-ranged forces of the Born charges. A mode's diffusivity sums its couplings to the others by the heat flux, and we gave that sum's delta function a Gaussian's standard deviation of 1.2 meV, which is four spacings of the lower half of the modes. The modes have Bose–Einstein statistics, and the structure is frozen at every temperature. Anharmonicity, the long free paths of sound waves, any electrons' heat and a film's interfaces are left out.", "known_error": "It usually reads low, and it failed its check on films. For about 55 bulk oxide glasses at room temperature, it gave a median 0.8 of the measured value, and 0.65 to 1.1 for eight in ten. About a quarter of those were measured as diffusivities, which we multiplied by our own heat capacities. For 19 oxide and nitride films the median was 0.8 too, but that range was 0.5 to 1.6, and it predicted the changes between one laboratory's films no better than assuming none. In–Zn and In–Ga–Zn oxides read 0.45 to 0.75, and no oxide of Hf or Zr could be checked. Other temperatures are nearly unchecked, and the cold values can be much lower still, as Si₃N₄'s was at 100 K.", "at_300_k_w_per_m_k": 1.03, "along_x_y_and_z_at_300_k_w_per_m_k": [0.98, 0.975, 1.14], "by_temperature_w_per_m_k": {"100 K": 0.481, "150 K": 0.691, "200 K": 0.845, "250 K": 0.954, "300 K": 1.03, "400 K": 1.13, "500 K": 1.18, "600 K": 1.21}}, "dielectric_response": {"method": "Perturbation theory in r²SCAN+rVV10 by our DFT code, on a shifted 2×2×2 mesh, with the ions' part from the harmonic modes at Γ. One soft mode can dominate that part in a cell.", "known_error": "These weren't themselves checked against measurements. In 356 oxide cells both constants were a median 2% above those of a method in VASP, whose static constant erred by about 25% against measured oxides. That one was 1.6 to 1.8 times too high for five of nine films with much La or Zr, and only 0.4 to 0.6 of the four highest measured constants, those of Nb₂O₅, SrTa₂O₆, LaLuO₃ and a bismuth borate.", "electronic_dielectric_constant": 4.86, "static_dielectric_constant": 27.9, "mean_born_charges_e": {"O": -2.59, "Ti": 4.98, "Zr": 5.27}}, "run_times": ["r²SCAN+rVV10 relaxation, perturbation theory with a field and Allen–Feldman sums in our DFT code (102 atoms): 655 s on 16 vCPUs (AMD EPYC)."]}